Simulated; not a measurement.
{"formula": "FeAlF5", "space_group": "Immm", "property": "relaxed structure and formation energy", "method": {"name": "r²SCAN+U (U = 2.5 eV on Fe)", "program": "dft", "known_error": "On oxides and halides with a U in our tests, it missed measured formation enthalpies by 0.03 eV per atom and volumes by 1% on average. Its competing phases and elements may have used any of our builds. Put on one zero, their energies agreed within 0.13 meV per atom in nine of ten, but about one magnetic run in fifty ended in another state."}, "notes": ["The hull is built from a list of measured and predicted phases of these elements, in the same method. Most of those were relaxed by a learned potential and then loosely by DFT, which in a few left the potential's cell as it was.", "The energies of the metals with a U, and of O₂, F₂ and Cl₂, each have a shift that is fitted to measured formation enthalpies.", "In our tests on fluorides of Cr and Co, the method favoured the metal's higher valence by about 0.2 eV per metal atom, which bears on the energy above the hull.", "A label such as F1 counts that element's sites, in the structure's order.", "The formation energy is relative to Fe's fitted energy, fcc Al and F₂'s fitted energy.", "Its gap is called direct or indirect in the zone of the magnetic cell, which is twice as large as the crystal's primitive cell and folds its bands.", "In our tests on five chlorides and bromides, the gap in r²SCAN with a U was up to 1.5 eV too narrow. We have tested no fluoride, whose gap may be several eV too narrow.", "r²SCAN+U can choose the wrong magnetic order, or give one to a crystal that really has none."], "caution": "Some of these results are doubtful; see the notes after them.", "structure": {"cell": {"a": 3.564, "b": 6.205, "c": 7.476}, "sites": [["Fe", "2a", 0, 0, 0], ["Al", "2c", 0.5, 0.5, 0], ["F", "2d", 0.5, 0, 0.5], ["F", "4h", 0, 0.2926, 0.5], ["F", "4i", 0, 0, 0.2605]], "relaxed_in": "r²SCAN+U (U = 2.5 eV on Fe)", "before_relaxation": {"source": "a measured one from the Crystallography Open Database", "space_group": "Immm", "cell": {"a": 3.557, "b": 6.203, "c": 7.429}, "sites": [["Fe", "2a", 0, 0, 0], ["Al", "2c", 0.5, 0.5, 0], ["F", "2d", 0.5, 0, 0.5], ["F", "4h", 0, 0.291, 0.5], ["F", "4i", 0, 0, 0.258]]}}, "values": {"formation_energy_eV_per_atom": -3.292, "energy_above_hull_meV_per_atom": 16, "band_gap_eV": 3.83, "gap_is_direct": true, "least_direct_gap_eV": 3.83, "density_g_per_cm3": 3.57, "volume_Å3_per_atom": 11.81, "magnetic_order": "antiferromagnetic", "kind_of_order_is_decided_in_this_method": true, "net_moment_μB_per_formula_unit": 0.0, "dimensions_of_bonding": 3, "is_polar": false, "nearest_neighbours_Å": {"Al–F": 1.78, "Fe–F": 1.95}, "neighbours": {"Fe": "6 F (2 at 1.95 and 4 at 2.20 Å, the nearest two 180° apart) [FeF₆ octahedron, uneven bonds, angles 72 to 108°]", "Al": "6 F (2 at 1.78, 2 at 1.79 and 2 at 1.82 Å) [AlF₆ octahedron]", "F1": "2 Al at 1.78 Å (180° apart)", "F2": "1 Al at 1.82 Å and 2 Fe at 2.20 Å", "F3": "1 Al at 1.79 Å and 1 Fe at 1.95 Å (Al–F–Fe 180°)"}, "shortest_distances_of_other_pairs_Å": {"Fe–Fe": 3.56, "Al–Al": 3.56, "Fe–Al": 3.58}, "lowest_mixture_of_other_formulas": [{"formula": "AlF3", "space_group": "R-3c", "share_of_atoms": 0.571, "formation_energy_eV_per_atom": -3.886, "structure_is_from": "the Materials Project"}, {"formula": "FeF2", "space_group": "P4_2/mnm", "share_of_atoms": 0.429, "formation_energy_eV_per_atom": -2.537, "structure_is_from": "the Materials Project"}], "energy_above_that_mixture_meV_per_atom": 16}, "measured": ["Measured at an unlisted temperature: a = 3.557 Å, b = 6.203 Å and c = 7.429 Å (Fourquet et al., Journal of Solid State Chemistry, 1994; COD 1000363). The relaxed volume is 0.9% larger. In the measured cell, the relaxed fractional coordinates put every atom within 0.02 Å of its measured place.", "Measured: volume 11.71 Å³/atom (diffraction)."], "notes_on_the_results": {"notes": ["A learned potential took the relaxation's first steps, and DFT finished it. Its relaxation looked for no distortion of lower symmetry, except any that an order of spins or orbitals brings. A separate calculation of its harmonic phonons, in the same method, gave an imaginary mode. That may mean that the crystal would distort at 0 K, but in a metal or a magnet it can also be only an error of that calculation. These values are for the structure as given.", "The lowest orders that were compared lie within 1 meV per magnetic atom of each other, so in this method the crystal would order only below about 10 K, if at all, unless other pairs of spins couple more strongly.", "Through its 6 F, Fe shares edges with 2 Fe, and corners with 6 Al. Through its 6 F, Al shares corners with 6 Fe and 2 Al (Al–F–Al 180°).", "Another structure of this formula, one built by analogy in space group Cmcm, is level with the crystal, and has nearly the same volume.", "The relaxed crystal is itself among the listed phases, one from the Materials Project, and the Materials Project or the COD lists a sample in its space group.", "Occupations of the d shells' natural orbitals, out of 1 for each spin, with U = 2.5 eV on Fe: Fe, majority 1.00 × 4, 0.99 and minority 0.99, 0.09, 0.04, 0.03 × 2.", "The electrons with a U may settle in several states, and this is the lowest that a search found in this cell."]}, "run_times": {"relaxation_and_ground_state": ["r²SCAN+U single point, 16 runs: from 5 s (7 atoms, 144 k-points, light settings) to 14 s (7 atoms, 576 k-points, spin-polarised) on 4 vCPUs (AMD EPYC), summing to 2.3 min.", "r²SCAN+U single point, 3 runs (spin-polarised): from 8 s (28 atoms, 36 k-points, light settings) to 10 s (14 atoms, 288 k-points) on 16 vCPUs (AMD EPYC), summing to 26 s.", "r²SCAN+U search for the lowest filling of the orbitals, 2 runs (spin-polarised, light settings): 5 s (14 atoms, 18 k-points) and 10 s (7 atoms, 32 k-points) on 4 vCPUs (AMD EPYC).", "r²SCAN+U relaxation (7 atoms, 144 k-points, spin-polarised, 5 steps): 11 s on 4 vCPUs (AMD EPYC).", "r²SCAN+U single point with band energies, 2 runs (14 atoms, 288 k-points, spin-polarised): 11 s (bands at 33 k-points) and 12 s (bands at 108 k-points) on 16 vCPUs (AMD EPYC).", "Together these used 24 vCPU-minutes."]}}